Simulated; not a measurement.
{"formula": "SnSe", "space_group": "Pnma", "property": "doping limits", "method": {"name": "r²SCAN+rVV10 supercells of the charged native defects, at one k-point, corrected for their size, and set against HSE06's band edges", "program": "VASP 6.6.1, with our DFT code for the band edges and the permittivity, and pydefect 0.10.1 for the correction", "known_error": "Where two crystals' limits differed by 0.75 eV or more, the one with the lower value had reached the higher measured carrier density in 26 of 26 p-type pairs, mostly against three oxides, and 36 of 47 n-type ones, and in wide gaps the limits can be too hopeful by 0.7 eV or more."}, "notes": ["The limits are from vacancies of Sn and Se; interstitial Sn and Se; the antisites Se on Sn and Sn on Se. Net charges are in brackets, with any spin. With its electrons paired, each is taken at its usual charges. Unpaired electrons are tried where one of those states has a level for them. A listed state needn't be the defect's stable one anywhere in the gap, and at a high charge may include carriers that the host traps beside it. The supercell has 48 atoms, and its images lie 10.0 Å apart. There, at one mean-value k-point, away from Γ, VASP relaxed 22 defect structures with PBEsol, and then, with r²SCAN+rVV10, each defect's best at each charge that it held. A relaxation stops, often at its first step in the second functional, once it is predicted to gain under 4 meV more in the first or 8 meV in the second, and that gain is counted. One that runs out of steps may have up to 50 meV left. The size correction (after Kumagai and Oba) uses a static permittivity of 26 to 37 by axis.", "A limit is the Fermi level at which the first of these native defects costs nothing, and says nothing of whether a dopant dissolves or is shallow."], "caution": "The crystal's structure or ground state is in some doubt; see the notes after the results.", "structure": {"cell": {"a": 11.528, "b": 4.121, "c": 4.577}, "sites": [["Sn", "4c", 0.1179, 0.25, 0.1162], ["Se", "4c", 0.3536, 0.25, 0.0145]], "relaxed_in": "r²SCAN+rVV10", "starting_structure": "a calculated one from the Open Quantum Materials Database"}, "values": {"host_band_gap_eV": 1.04, "p_type_limit_above_valence_band_eV": -0.48, "n_type_limit_below_conduction_band_eV": -0.09, "growth_for_these_limits": "the best for each doping"}, "ground_state": {"method": "r²SCAN+rVV10", "program": "our DFT code", "energy_above_hull_meV_per_atom": 0, "magnetic_order": "none"}, "notes_on_the_results": {"notes": ["Aligned by the mean electrostatic potential, HSE06's valence-band top lies 0.12 eV below r²SCAN+rVV10's, and its conduction-band bottom 0.06 eV above r²SCAN+rVV10's, whose gap is 0.87 eV with the supercell's settings. These values leave out spin–orbit coupling, which narrows the ground state's gap by 0.03 eV. The chemical potentials are bounded by the crystal's competing phases, calculated in our DFT code with r²SCAN+rVV10 at 0 K. Any lower form of its own formula is ignored.", "p-type limit: −0.48 eV, counted from the valence-band top into the gap, and so inside the band. Only with the Fermi level there would the Se vacancy (2+) cost nothing. This is in the growth that favours p-type doping most, with chemical potentials, counted from the elements at 0 K, of −0.58 eV for Sn and −0.37 eV for Se, in equilibrium with solid SnSe₂ from the Materials Project.", "In that growth, with the Fermi level at the valence-band top, the formation energies, in the order in which the donors would pin it, are 0.95 eV for the Se vacancy (2+), 1.92 eV for interstitial Sn (4+), 1.75 eV for interstitial Sn (2+), 1.78 eV for the Se vacancy (+, spin 1/2) and 2.40 eV for interstitial Sn (+, spin 1/2). Where a defect costs more at a greater charge, by these energies it never takes that charge with the Fermi level in the gap. Around the Se vacancy (2+), its 3 nearest Sn (at first 2.77 Å away) move by 0.4 to 0.6 Å outwards.", "n-type limit: −0.09 eV, counted from the conduction-band bottom into the gap, and so inside the band. Only with the Fermi level there would the Sn vacancy (2−) cost nothing. By HSE06's edges that is too near the edge to tell whether n-type doping is hindered. This is in the growth that favours n-type doping most, with chemical potentials, counted from the elements at 0 K, of 0.00 eV for Sn and −0.96 eV for Se, in equilibrium with elemental Sn.", "In that growth, with the Fermi level at the conduction-band bottom, the formation energies, in the order in which the acceptors would pin it, are 0.18 eV for the Sn vacancy (2−), 0.80 eV for Sn on Se (2−), 1.06 eV for Sn on Se (−, spin 1/2), 2.22 eV for interstitial Se (2−) and 2.53 eV for interstitial Se (−, spin 1/2). Around the Sn vacancy (2−), its 3 nearest Se (at first 2.77 Å away) move about 0.05 Å outwards.", "Interstitial Sn (3+), Se on Sn (2+) and Se on Sn (+) are left out, since each doesn't hold that charge here, and takes electrons from the valence band or from distant atoms. The Se vacancy (2−) and the Se vacancy (−) are left out, since each doesn't hold that charge here, and gives electrons to the conduction band or to distant atoms. Whether a defect holds a charge was tested only in PBEsol or r²SCAN, so a state that is left out might be held with the Fermi level between r²SCAN's band edge and HSE06's. Both limits lie beyond r²SCAN's own band edges, so such a state could pin the Fermi level sooner. A hole or an electron in a wide orbital that is made of a band's own states is taken to move with that band's edge from r²SCAN to HSE06. The formation energies above include that change, which is 0.06 eV for the Se vacancy (+, spin 1/2), 0.24 eV for interstitial Sn (4+) and 0.06 eV for interstitial Sn (+, spin 1/2).", "The remaining notes are on the crystal's structure and ground state.", "The crystal's relaxation began in space group Pmc2_1 with 8 atoms in the primitive cell, and ended within 0.03 Å of the higher symmetry of space group Pnma.", "At its size, the gap in r²SCAN+rVV10 is typically 20 to 40% too narrow, by our tests, and can be under half the real one."]}, "run_times": {"this_property": ["Our DFT code, r²SCAN single point, 2 runs (8 atoms): 8 s (48 k-points) and 13 s (192 k-points) on 4 vCPUs (AMD EPYC).", "Our DFT code, r²SCAN single point with band energies, 3 runs (8 atoms, 48 k-points): from 11 s (bands at 27 k-points) to 17 s (bands at 50 k-points) on 4 vCPUs (AMD EPYC), summing to 45 s.", "Our DFT code, HSE06 single point with band energies (8 atoms, 72 k-points, bands at 5 k-points): 94 s on 16 vCPUs (AMD EPYC).", "Our DFT code, r²SCAN single point with band energies (8 atoms, 96 k-points, bands at 4 k-points): 16 s on 4 vCPUs (Intel Xeon).", "Our DFT code, r²SCAN DFPT Γ-point phonons, permittivity and Born charges with their ground state (8 atoms, 100 k-points, 440-point k-mesh for the density and further k-points of its own for the field's response): 2.2 min on 16 vCPUs (AMD EPYC).", "pydefect, finite-size charge corrections, 32 runs: 2 to 8 s each on 4 vCPUs, summing to 1.7 min.", "Its runs, timed or not, include those on the perfect crystal, and any on an element, but not those behind its hull of competing phases."]}}